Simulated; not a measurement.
{"step": "SiFI3* → SiI3* + F*", "face": "NiSi(010)", "about": "Part of a network of reactions for the thermal atomic layer deposition of NiSi on itself. The slab was cut from the crystal at rev-vdW-DF2's lattice (a = 5.156, b = 3.364, c = 5.600 Å), and is 6.7 Å thick, with its lowest 40% of atoms held and Ni and Si outermost. In rev-vdW-DF2 its surface energy is 16% above that of the lowest face that was tried, (111), at chemical potentials midway between those of the film's equilibria with its two neighbouring solids. In rev-vdW-DF2's tests of this slab with Cl, CO and an adatom, a finer k-mesh than the energies' moved an energy of adsorption by up to 0.01 eV (0.9%), a wider cell (where the site was the same) by 0.05 eV (3.9%), and more held layers by 0.03 eV (2.3%), where the percentages are of those energies' mean size. Large adsorbates in the wide cell also shift the top atoms sideways, by up to 0.5 Å, which those tests don't cover. ", "method": "Plane-wave PAW DFT in our DFT code. rev-vdW-DF2 made the structures and vibrations, from starts that learned potentials proposed, and r²SCAN+rVV10, optB88-vdW and RPBE are single points on those structures. optB88-vdW is close kin to rev-vdW-DF2, so their agreement shows little, and RPBE has no dispersion, so it binds large fragments too weakly. A star marks what is adsorbed. Each fragment is alone in its cell on a clean face, where a film that grows is crowded and rough. Energies are electronic, with no zero-point energy unless they say so. The slab is Ni40Si40, with its lowest 32 atoms held, in a cell of 1.16 nm² by 25 Å, with a dipole correction. Its k-mesh is 2×2 shifted for structures and 3×3 shifted for energies, which are extrapolated from a Gaussian smearing of 0.2 eV. Each energy had a search for lower electronic states. rev-vdW-DF2's also tested for a magnet, and the other methods have spin only where it found one. Wavenumbers are with the slab held still, so by the reduced mass the stretch of a bond to one of its atoms is too low, by up to about half where that atom is much the lighter. Reactants and products are each at their lowest found, and apart, from runs that aren't among those timed here. For a metal complex that any cycle doses, a whole silane, H2, O2, O3 and N2O, that is only among the forms in which it lands from the gas. Free molecules and solids were relaxed in rev-vdW-DF2 too, in cells and meshes of their own, and each method has one cutoff for them and the slab. Atoms count as bonded within 1.22 times the sum of their covalent radii plus 0.1 Å, and hollows of different stacking aren't told apart.", "search": "The learned potential PET-MAD began 36 scans and 80 guesses with the bonds half made, and refined the lowest. Another learned potential climbed from 32 copies of the lowest tops. DFT tried 4 of the lowest paths, and a lower one may exist. Moves between sites and conformers are taken to be faster than the step. One calculator jumped between all these structures, which is the likely cause of any warning on its trajectory's energy.", "known_errors": ["Against 15 barriers of small molecules on Ru, Rh, Ir and NiAl, derived from measurements (three are those of functionals that match molecular beams, one of them RPBE), the mean absolute error was 0.41 eV (46% of the mean size) in rev-vdW-DF2, 0.50 (55%) in r²SCAN+rVV10, 0.35 (39%) in optB88-vdW and 0.16 (18%) in RPBE. On average rev-vdW-DF2 put the 7 from the gas 0.56 eV (77%) too low, the 5 splittings on the surface 0.29 eV (31%) too low and the 3 recombinations 0.28 eV (22%) too high. In rev-vdW-DF2, 29 differences between them of over 0.2 eV (0.87 on average) were 58% off, and 86% had the right sign. So rev-vdW-DF2 missed our pass mark (0.2 eV and 25%, with differences under 50% off and 85% right in sign). RPBE met it. Trends between faces are barely tested. No measured case had a halogen, a precursor or a large ligand, or was on Mo or a silicide.", "A random 162 steps were searched again on PET-MAD alone, about three times as hard and from another seed. In rev-vdW-DF2 its top was over 0.1 eV lower (about 14% of a typical barrier) in 24, and that much higher in 11. Only 10 of the lower ones were converged saddles that lead to the products, and those were at most 0.5 eV lower.", "As a test of the program alone, VASP made r²SCAN+rVV10 single points on the same structures for 1099 steps of smaller fragments without spin. Its barriers differed from our DFT code's by a mean 0.004 eV (0.6% of their mean size), and by at most 0.03."], "outcome": "On the lowest proposed path DFT couldn't converge this step's saddle, so the barrier is only an estimate, which may be too high or too low. The top is no stationary point: DFT relaxed it with its reacting coordinates held where PET-MAD's path was highest, and with springs on any other bond within the adsorbate that was about to part. Its distances from the slab were held too, as a first relaxation slid away from that point or was otherwise unsound. ", "in_rev-vdW-DF2": {"apart": {"F*": "F to 1 Si", "SiI3*": "I to 1 Ni (×2); Si to 1 Si; I to 1 Ni and 2 Si"}, "at_the_top": {"bonds_to_the_slab_Å": {"Si2–Ni(s)": [2.35, 2.37], "Si2–Si(s)": [2.9], "I3–Si(s)": [2.71, 2.81], "I4–Si(s)": [2.58], "I5–Ni(s)": [2.7], "I5–Si(s)": [2.74]}, "own_bonds_Å": {"F1–Si2": 1.85, "Si2–I3": 3.02, "Si2–I4": 3.01, "Si2–I5": 3.02}, "bader_charge_e": -0.83, "bader_charges_e": {"F1": -0.84, "Si2": 0.93, "I3": -0.3, "I4": -0.36, "I5": -0.25}, "work_function_eV": {"clean": 5.01, "with_it": 4.85}, "d_band_centre_of_the_bonded_atoms_when_clean_eV": -1.77, "largest_move_of_a_slab_atom_Å": 0.26, "wavenumbers_cm-1": "12 28 42 51 65 78 90 97 102 109 118 167 239 259 358", "structure_Å": "F1 0.00 0.00 2.56; Si2 -0.77 -1.57 1.97; I3 -3.35 -3.12 2.10; I4 2.12 -2.29 2.40; I5 -2.89 0.57 2.12; Si(s) -2.65 -1.88 -0.21; Ni(s) -1.16 -0.13 0.16; Ni(s) -0.52 -2.63 -0.13; Si(s) -4.69 -4.35 -0.05; Si(s) 2.95 -1.79 0.00; Si(s) -4.66 0.80 0.04"}}, "notes": ["SiFI3* has no energy, as it relaxed to SiFI2* + I*."], "doubts": ["Some of these results are doubtful; see the notes after them."], "notes_on_the_results": {"doubts": ["On PET-MAD the molecule broke as it landed in 18 of 112 tries, so it probably also has a faster way to split than this one."]}, "run_times": ["a search for a fragment's poses with the learned potential PET-MAD (85 atoms): 1,202 s on 16 vCPUs (Intel Xeon).", "a search for a step's saddles with the learned potential PET-MAD (85 atoms): 2,761 s on 16 vCPUs (AMD EPYC).", "rev-vdW-DF2 search for a saddle and its ends in our DFT code, with the learned potential PET-MAD choosing the steps (85 atoms): 4,649 s on 16 vCPUs (Intel Xeon).", "rev-vdW-DF2 relaxation of a slab in our DFT code (80 atoms): 40 s on 16 vCPUs (Intel Xeon).", "rev-vdW-DF2 single point on a slab in our DFT code, with a search for lower electronic states, 3 runs (80 to 85 atoms): 38 to 545 s each on 16 vCPUs (Intel Xeon).", "r²SCAN+rVV10 single point on a slab in our DFT code, with a search for lower electronic states, 2 runs (80 to 85 atoms): 453 to 477 s each on 16 vCPUs (Intel Xeon).", "optB88-vdW single point on a slab in our DFT code, with a search for lower electronic states, 2 runs (80 to 85 atoms): 35 to 58 s each on 16 vCPUs (AMD EPYC, Intel Xeon).", "RPBE single point on a slab in our DFT code, with a search for lower electronic states, 2 runs (80 to 85 atoms): 28 to 55 s each on 16 vCPUs (AMD EPYC).", "searches for saddles and their ends with a learned potential, and not DFT (85 atoms): 20 s on one shared H100.", "rev-vdW-DF2 relaxation of a held top in our DFT code, with the learned potential PET-MAD choosing the steps (85 atoms): 75 s on 16 vCPUs (AMD EPYC).", "rev-vdW-DF2 force constants of an adsorbate by finite differences in our DFT code (85 atoms): 530 s on 16 vCPUs (Intel Xeon)."]}